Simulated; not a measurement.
{"formula": "Cs2TiI5", "space_group": "I4mm", "property": "magnetic ground state among collinear orders", "method": {"name": "r²SCAN+U+rVV10 (U = 1.4 eV on Ti)", "program": "dft", "known_error": "On oxides and halides with a U in our tests, it told rightly whether a magnet has a net moment or is an antiferromagnet in 158 of 184, missed measured ordered moments by 0.3 μB on average, and gave an order to 10 of 11 that really have none. Its competing phases and elements may have used any of our builds. Put on one zero, their energies agreed within 0.13 meV per atom in nine of ten, but about one magnetic run in fifty ended in another state."}, "notes": ["The moments are spins alone, and a site's is that within a sphere whose radius is about 0.4 of its atom's shortest bond.", "A label such as I1 counts that element's sites, in the structure's order.", "The values with spin–orbit coupling rest on a further run, with no atom moved and the spins started along c. All the others leave it out.", "In our tests on five chlorides and bromides, the gap in r²SCAN with a U was up to 1.5 eV too narrow.", "A U can give moments to a compound with one d electron that really has none, as it does the metal SrVO₃, and VO₂, whose ions really pair."], "caution": "Some of these results are doubtful; see the notes after them.", "values": {"magnetic_order": "antiferromagnetic", "kind_of_order_is_decided_in_this_method": true, "net_moment_μB_per_formula_unit": 0.0, "site_moments_μB": {"Ti": [0.91, -0.91], "I1": [0.04, -0.04]}, "with_spin_orbit": {"sizes_of_spin_moments_μB": {"Ti": 0.92}}, "without_it_on_the_same_k_points": {"sizes_of_spin_moments_μB": {"Ti": 0.91}}, "list_of_orders": [{"order": "the ground state's order (spins opposed in all of the Ti–Ti pairs at 7.99 Å)", "energy_meV_per_magnetic_atom": -0.8}, {"order": "spins opposed in half of the Ti–Ti pairs at 7.99 Å", "energy_meV_per_magnetic_atom": -0.7}, {"order": "parallel spins", "energy_meV_per_magnetic_atom": 0}, {"order": "no moments", "energy_meV_per_magnetic_atom": 914}]}, "structure": {"cell": {"a": 8.594, "c": 10.374}, "sites": [["Cs", "4b", 0, 0.5, 0], ["Ti", "2a", 0, 0, 0.1983], ["I", "2a", 0, 0, 0.9479], ["I", "8c", 0.2257, 0.2257, 0.2518]], "relaxed_in": "r²SCAN+U+rVV10 (U = 1.4 eV on Ti)", "starting_structure": "a calculated one from the Alexandria database"}, "ground_state": {"method": "r²SCAN+U+rVV10", "program": "dft", "energy_above_hull_meV_per_atom": 61}, "notes_on_the_results": {"notes": ["By their coarse meshes of k-points, the list's energies can be several meV off.", "Spins are opposed in all of the Ti–Ti pairs at 7.99 Å and in none at 8.59 Å. The spins form alternating (001) layers, 5.2 Å apart. With its spins parallel, the net moment is 1.00 μB per formula unit, which counts the spin outside the spheres too. The spins lie 8.0 Å or more apart and hardly couple, so they would be paramagnetic at all but the lowest temperatures.", "This is the lowest state found from four collinear starts. The list's distances and energies, per Ti, are from rougher runs with fewer k-points, on the structure relaxed from parallel spins. With the full k-points, and relaxed only where that promised a gain, this state lies 0.8 meV per Ti below parallel spins. Relaxing this order promised next to no gain, so its structure is the one to which the parallel start relaxed. In the list, the state at +914 is a metal.", "The electrons with a U may settle in several states, and this is the lowest that a search found in this cell."]}}